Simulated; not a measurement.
{"formula": "YScMg4", "space_group": "F-43m", "property": "magnetic ground state among collinear orders", "method": {"name": "r²SCAN", "program": "dft", "known_error": "On metals with no moment on V to Ni or in an f shell in our tests, it told rightly whether a magnet has a net moment or is an antiferromagnet in 4 of 7, gave moments to 7 of 18 that have no magnetic order, and made weak magnets' moments several times too large. Its competing phases and elements may have used any of our builds. Put on one zero, their energies agreed within 0.13 meV per atom in nine of ten, but about one magnetic run in fifty ended in another state."}, "notes": ["The moments are spins alone, and a site's is that within a sphere whose radius is about 0.4 of its atom's shortest bond.", "The polarisation is averaged over about 0.1 eV."], "caution": "Some of these results are doubtful; see the notes after them.", "values": {"magnetic_order": "ferromagnetic", "kind_of_order_is_decided_in_this_method": false, "net_moment_μB_per_formula_unit": 0.88, "magnetisation_T": 0.069, "site_moments_μB": {"Y": 0.16, "Sc": 0.34}, "spin_polarisation_at_fermi_level_percent": 42, "list_of_orders": [{"order": "parallel spins", "energy_meV_per_magnetic_atom": 0}, {"order": "spins opposed in 1/4 of the Sc–Y pairs at 3.64 Å and half of the Sc–Sc pairs at 5.94 Å", "energy_meV_per_magnetic_atom": 5.0}, {"order": "spins opposed in 2/3 of the Sc–Sc pairs at 5.94 Å (0.1 μB on Y)", "energy_meV_per_magnetic_atom": 5.1}]}, "structure": {"cell": {"a": 8.406}, "sites": [["Y", "4a", 0, 0, 0], ["Sc", "4c", 0.25, 0.25, 0.25], ["Mg", "16e", 0.6248, 0.6248, 0.6248]], "relaxed_in": "r²SCAN", "starting_structure": "a calculated one from the Alexandria database"}, "ground_state": {"method": "r²SCAN", "program": "dft", "energy_above_hull_meV_per_atom": 29}, "notes_on_the_results": {"notes": ["By their coarse meshes of k-points, the list's energies can be several meV off.", "The magnetic order is undecided, since the lowest states are too close to rank with confidence. One of them has opposed spins and no net moment, and the values are for another. DFT often gives a metal weak moments that the real one lacks, so this one's may not be real.", "This is the lowest state found from six collinear starts. The list's distances and energies, per Sc, are from rougher runs with fewer k-points, on the structure relaxed from parallel spins. With the full k-points, and relaxed only where that promised a gain, the best other state lies 2.5 meV per Sc higher. The list leaves out the state without moments, which lies at +16.3."]}}